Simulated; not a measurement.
{"formula": "BaAu2O2", "space_group": "I4_1/amd", "property": "relaxed structure and formation energy", "method": {"name": "r²SCAN", "program": "our DFT code", "known_error": "On oxides and halides in our tests, it missed measured formation enthalpies by 0.07 eV per atom and volumes by 1% on average. Its competing phases and elements may have used any of our builds. Put on one zero, their energies agreed within 0.13 meV per atom in nine of ten, but about one magnetic run in fifty ended in another state."}, "notes": ["A learned potential took the relaxation's first steps, and DFT finished it. No distortion of lower symmetry was looked for, except any that an order of spins or orbitals brings, so the crystal may be unstable against one.", "The values with spin–orbit coupling rest on a further run, with no atom moved. All the others leave it out.", "The hull is built from a list of measured and predicted phases of these elements, in the same method. Most of those were relaxed by a learned potential and then loosely by DFT, which in a few left the potential's cell as it was.", "In our tests the cohesive energies of 22 transition metals missed by 0.4 eV per atom on average, and a compound carries its elements' errors in proportion.", "The formation energy is relative to bcc Ba, fcc Au and O₂ molecules.", "Our list of phases has no other structure of this formula, so none was compared.", "In our tests on compounds of Rh, Ir, Pd, Pt or Au with oxygen or a halogen, the gap in r²SCAN was typically 30 to 50% narrower than HSE06's, which may itself be too wide.", "With spin–orbit coupling a gap in r²SCAN is usually too narrow, so it needn't be nearer the real one than the gap without."], "values": {"formation_energy_eV_per_atom": -1.272, "energy_above_hull_meV_per_atom": 77, "cohesive_energy_eV_per_atom": 4.18, "band_gap_eV": 1.97, "gap_is_direct": true, "least_direct_gap_eV": 1.97, "density_g_per_cm3": 9.77, "volume_Å3_per_atom": 19.14, "magnetic_order": "none", "formation_energy_with_spin_orbit_eV_per_atom": -1.263, "band_gap_with_spin_orbit_eV": 1.54, "least_direct_gap_with_spin_orbit_eV": 1.54, "dimensions_of_bonding": 3, "is_polar": false, "nearest_neighbours_Å": {"Au–O": 2.03, "Ba–O": 2.61}, "neighbours": {"Ba": "6 O (2 at 2.61 and 4 at 3.00 Å, the nearest two 180° apart) [BaO₆ octahedron, uneven bonds]", "Au": "2 O at 2.03 Å (180° apart) and 2 Au at 3.00 Å", "O": "2 Au at 2.03 Å (95° apart) and 3 Ba (1 at 2.61 and 2 at 3.00 Å)"}, "shortest_distances_of_other_pairs_Å": {"Ba–Au": 3.61}, "lowest_mixture_of_other_formulas": [{"formula": "Ba2AuO3", "space_group": "Cmcm", "share_of_atoms": 0.48, "formation_energy_eV_per_atom": -2.098, "structure_is_by_analogy": true}, {"formula": "BaAu2O4", "space_group": "I4_1/a", "share_of_atoms": 0.28, "formation_energy_eV_per_atom": -1.218, "structure_is_from": "the Materials Project"}, {"formula": "Au", "share_of_atoms": 0.24}], "energy_above_that_mixture_meV_per_atom": 77}, "structure": {"origin_choice": 2, "cell": {"a": 6.006, "c": 10.615}, "sites": [["Ba", "4a", 0, 0.75, 0.125], ["Au", "8d", 0, 0, 0.5], ["O", "8e", 0, 0.25, 0.121]], "relaxed_in": "r²SCAN", "before_relaxation": {"source": "a calculated one from the Open Quantum Materials Database", "space_group": "C2/c", "cell": {"a": 8.784, "b": 8.684, "c": 6.593, "beta": 128.41}, "sites": [["Ba", "4e", 0, 0.3709, 0.25], ["Au", "4a", 0, 0, 0], ["Au", "4c", 0.25, 0.25, 0], ["O", "8f", 0.2243, 0.4107, 0.7524]]}}, "repeats": [{"of": "relaxation and ground state", "report": ["VASP relaxed BaAu₂O₂ again in r²SCAN, from our DFT code's structure but with its own starting spins, with VASP's own PAW files and energies of the elements. Our DFT code's values are in brackets.", "It has space group I4_1/amd, with a = 6.003 Å (6.006 Å), c = 10.626 Å (10.615 Å), and no atom shifted by more than 0.005 Å within the cell.", "Formation energy: −1.274 eV per atom (−1.272).", "Volume: 19.14 Å³ per atom (19.14).", "Gap: 2.01 eV (1.97)."], "run_times": {"this_calculation": ["The learned potential PET-OMat, finite-difference Hessian to precondition DFT's relaxation, 2 runs (10 atoms): 7 to 10 s each on 4 vCPUs (AMD EPYC)."]}}], "notes_on_the_results": {"notes": ["The crystal's relaxation began in space group C2/c with 10 atoms in the primitive cell, and ended within 0.03 Å of the higher symmetry of space group I4_1/amd.", "Through its 6 O, Ba shares edges with 4 Ba, and corners with 4 Ba (Ba–O–Ba 178°). That count leaves out Au.", "No moments survive from a start with parallel spins.", "The band gap is direct, at Γ."]}, "run_times": {"relaxation_and_ground_state": ["The learned potential PET-MAD, first guess at the structure, which DFT may not use (10 atoms): 14 s on 4 vCPUs (Intel Xeon).", "Our DFT code, r²SCAN single point, 2 runs (10 atoms): 11 s (32 k-points) and 13 s (48 k-points, spin-polarised) on 4 vCPUs (AMD EPYC).", "Our DFT code, r²SCAN relaxation, 2 runs (10 atoms): 16 s (60 k-points, 3 steps) and 24 s (48 k-points, 9 steps) on 4 vCPUs (AMD EPYC).", "Our DFT code, r²SCAN relaxation (10 atoms, 200 k-points, 2 steps): 12 s on 16 vCPUs (AMD EPYC).", "Our DFT code, r²SCAN single point with band energies, 2 runs (10 atoms, 60 k-points): 9 s (bands at 5 k-points) and 23 s (bands at 78 k-points) on 4 vCPUs (AMD EPYC).", "Our DFT code, r²SCAN+SOC single point with band energies, 2 runs (10 atoms, 32 k-points): 7 s (bands at 10 k-points) and 20 s (with a search for the band edges over many further k-points) on 16 vCPUs (AMD EPYC).", "Together these used 18 vCPU-minutes."]}}